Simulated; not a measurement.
{"material": "amorphous Ta₇₂Hf₁₉Al₉ oxide", "family": "amorphous high-κ oxides", "design": {"base": "Ta", "second": "Hf", "second_percent": 19, "third": "Al", "third_percent": 9, "fourth": null, "fourth_percent": 0, "nitrogen": 0}, "nominal_atomic_percent": {"Al": 2.71, "Hf": 5.73, "O": 69.83, "Ta": 21.72}, "method": "One cell of this glass, which learned potentials quenched from the melt and DFT then relaxed. One cell's values scatter about the glass's. Springs kept the hot anions from pairing. So fast a quench leaves more disorder than a real glass has, and the composition may really crystallise or unmix. VASP then calculated the cells in r²SCAN+rVV10 at one k-point, without spin. A cell counts as relaxed if no force is over 0.15 eV/Å. A learned potential proposes how the ions follow a strain or a field, and directions in which it slides are pinned. That can leave one cell's modulus a fifth too high. The moduli are Voigt's averages, an upper bound. Neighbours are counted within 1.32 times the cation's usual distance to its three nearest anions, and their means are over the cations. The mean bond length averages each kind of bond's median. The formation energy is from the elements' crystals and molecules, whose runs had their own cutoff and k-meshes, with no correction. The electrons' responses are plain r²SCAN's. The spectrum is of independent electrons on a finer mesh, with the empty bands raised by HSE06's shift. Tauc's line is fitted where α is 30,000 to 200,000 per cm, and no gap is given where it ends well below the cells' lowest transitions. The index is at 633 nm, from ε∞ in a finite field, with that spectrum's dispersion.", "check_against_measurements": {"summary": "Against measurements on dense films and bulk glasses of oxides and oxynitrides, this method's mean error, and its root-mean-square error in a change, were: density 1% low and 5% (45 cases); Young's modulus 18% low and 21% (29 cases); index 1% high and 3% (34 cases); dielectric constant κ 3% low and 37% (76 cases); Tauc gap 13% low and 23% (31 cases, and 1 with no value). Over amorphous materials of all sorts, they were 1% high and 2% for 50 bond lengths, and 1% high and 13% for 53 coordination numbers. No formation energy or thermal conductivity was compared.", "properties": {"density": {"bar": "met", "least_change_taken_as_resolved": "12%"}, "Young's modulus": {"bar": "missed, with an error in a change of 21% (23% among films), against a bar of 11% and 64% for predicting no change", "least_change_taken_as_resolved": "26%"}, "refractive index": {"bar": "missed, with an error in a change of 4.1% among films, against a bar of 3.5% and 19% for predicting no change", "least_change_taken_as_resolved": "7%"}, "dielectric constant κ": {"bar": "missed, with an error in a change of 37% (45% among films), against a bar of 15% and 90% for predicting no change", "least_change_taken_as_resolved": "57%"}, "Tauc gap": {"bar": "missed, with an error in a change of 23%, against a bar of 9% and 39% for predicting no change", "least_change_taken_as_resolved": "26%"}, "mean bond length": {"bar": "missed, with an error in a change of 2.7% among films, against a bar of 2% and 22% for predicting no change", "least_change_taken_as_resolved": "4%"}, "mean coordination number": {"bar": "missed, with an error in a change of 13% (15% among films), against a bar of 10% and 69% for predicting no change", "least_change_taken_as_resolved": "17%"}}}, "atoms_in_the_cell": {"Al": 3, "Hf": 5, "O": 67, "Ta": 21}, "density_g_per_cm3": 7.144, "youngs_modulus_gpa": 93.28, "mean_coordination": 5.552, "mean_bond_length_angstrom": 1.966, "formation_energy_ev_per_atom": -3.136, "static_dielectric_constant": 14.501, "refractive_index": 2.02, "tauc_gap_ev": 4.782, "bulk_modulus_gpa": 79.213, "shear_modulus_gpa": 35.774, "electronic_dielectric_constant": 3.929, "hse06_gap_between_levels_at_gamma_ev": 4.625, "failures": [], "structure_from_the_learned_potential": {"cubic_cell_side_angstrom": 11.107, "positions_angstrom": {"Al": [[4.062, 8.103, 10.869], [6.516, 0.469, 5.507], [3.741, 0.534, 7.009]], "Hf": [[9.658, 10.452, 1.068], [6.881, 9.895, 3.047], [0.603, 1.987, 1.546], [8.981, 1.858, 3.426], [4.895, 6.126, 5.802]], "O": [[8.776, 5.617, 3.659], [5.546, 9.019, 10.675], [10.713, 8.733, 1.231], [1.759, 8.325, 8.285], [5.176, 4.952, 7.594], [0.004, 2.46, 7.119], [5.167, 10.342, 2.081], [5.78, 2.357, 0.493], [6.271, 9.72, 4.971], [0.615, 11.056, 0.853], [6.362, 2.936, 8.695], [2.783, 9.293, 11.08], [4.924, 2.015, 3.234], [3.917, 4.108, 1.8], [9.816, 10.437, 7.832], [6.052, 5.229, 2.372], [10.413, 7.835, 7.901], [7.058, 10.729, 6.984], [2.047, 1.757, 0.097], [2.812, 10.743, 3.939], [0.193, 8.816, 3.769], [6.219, 4.656, 5.317], [3.989, 7.183, 9.321], [10.786, 0.568, 3.706], [9.312, 0.682, 5.632], [3.922, 6.073, 4.037], [2.268, 1.127, 6.132], [3.206, 6.287, 7.057], [9.677, 1.329, 1.555], [10.328, 5.633, 6.046], [7.577, 8.967, 8.424], [10.185, 5.331, 9.241], [2.349, 8.046, 2.823], [6.532, 0.487, 9.776], [1.815, 6.01, 1.403], [7.892, 6.836, 7.11], [8.653, 1.509, 8.352], [10.544, 6.294, 0.858], [1.915, 5.625, 9.861], [0.923, 4.004, 5.097], [3.955, 1.67, 8.289], [9.013, 9.893, 3.045], [9.263, 3.219, 4.994], [7.497, 10.636, 1.139], [0.183, 3.535, 0.243], [10.598, 3.375, 2.862], [5.356, 7.851, 6.972], [2.327, 3.972, 7.857], [1.173, 10.763, 9.069], [7.529, 3.024, 2.614], [7.236, 7.934, 2.444], [6.491, 7.184, 4.94], [4.759, 0.766, 5.604], [4.207, 3.922, 9.9], [4.133, 0.465, 10.675], [0.15, 6.24, 3.528], [3.342, 3.179, 5.247], [3.804, 10.079, 7.741], [7.071, 2.146, 6.181], [4.418, 6.989, 1.04], [2.052, 2.015, 2.991], [8.819, 9.019, 5.583], [0.661, 9.812, 5.936], [9.155, 10.376, 10.292], [7.341, 0.661, 3.898], [8.498, 4.152, 7.35], [3.05, 8.389, 5.682]], "Ta": [[3.374, 1.571, 4.217], [0.279, 9.517, 7.798], [10.084, 10.17, 4.613], [5.733, 10.658, 0.299], [5.028, 2.185, 9.722], [1.75, 3.003, 6.405], [8.069, 10.778, 8.813], [9.295, 2.188, 6.763], [7.138, 8.719, 6.54], [2.053, 9.148, 4.344], [6.694, 3.802, 6.977], [0.258, 5.22, 10.704], [3.505, 8.248, 7.645], [2.086, 11.044, 10.699], [0.533, 7.408, 2.123], [9.547, 6.194, 7.58], [3.448, 5.258, 8.77], [10.437, 4.677, 4.231], [5.758, 3.258, 2.106], [7.14, 6.374, 3.391], [3.551, 5.865, 2.196]]}}, "structure_relaxed_by_dft": {"cubic_cell_side_angstrom": 11.076, "positions_angstrom": {"Al": [[4.11, 8.133, 10.857], [6.533, 0.454, 5.49], [3.732, 0.548, 6.982]], "Hf": [[9.66, 10.486, 1.21], [6.887, 9.701, 3.094], [0.585, 2.056, 1.436], [8.888, 1.981, 3.176], [4.876, 6.169, 5.843]], "O": [[8.717, 5.515, 3.643], [5.606, 9.038, 10.673], [10.858, 8.809, 1.114], [1.744, 8.333, 8.415], [5.208, 4.927, 7.502], [0.042, 2.57, 7.143], [5.138, 10.113, 2.142], [5.784, 2.494, 0.439], [6.207, 9.721, 4.998], [0.63, 0.033, 0.813], [6.325, 2.831, 8.495], [2.836, 9.335, 10.997], [4.841, 1.841, 3.075], [3.69, 4.104, 1.88], [9.818, 10.286, 8.015], [5.798, 5.238, 2.384], [10.487, 7.779, 7.665], [7.08, 10.718, 6.992], [2.056, 1.851, 0.017], [2.819, 10.654, 3.936], [0.211, 8.8, 3.713], [6.266, 4.739, 5.179], [4.037, 7.171, 9.342], [10.42, 0.44, 3.362], [9.642, 0.539, 5.797], [3.909, 6.104, 4.086], [2.256, 1.114, 6.093], [3.2, 6.31, 7.088], [9.606, 1.492, 1.303], [10.277, 5.532, 6.003], [7.517, 8.953, 8.466], [10.165, 5.461, 9.254], [2.37, 7.891, 2.861], [6.508, 0.522, 9.82], [1.763, 6.079, 1.263], [7.873, 6.844, 7.142], [8.677, 1.463, 8.312], [10.403, 6.301, 0.942], [1.932, 5.593, 9.781], [0.965, 3.975, 5.016], [3.865, 1.609, 8.339], [8.971, 9.497, 2.959], [9.309, 3.083, 4.912], [7.455, 10.735, 1.322], [0.176, 3.61, 0.161], [10.557, 3.379, 2.773], [5.326, 7.873, 7.029], [2.457, 3.952, 7.784], [1.242, 10.817, 8.975], [7.308, 3.089, 2.675], [7.056, 7.73, 2.546], [6.474, 7.215, 5.022], [4.779, 0.821, 5.601], [4.287, 3.914, 9.854], [4.157, 0.534, 10.784], [0.176, 6.222, 3.541], [3.363, 3.148, 5.162], [3.803, 10.068, 7.72], [7.146, 2.135, 6.059], [4.384, 6.999, 1.047], [1.955, 1.935, 2.983], [8.753, 8.978, 5.557], [0.627, 9.782, 5.851], [9.017, 10.343, 10.433], [7.587, 0.519, 3.981], [8.485, 4.143, 7.318], [3.002, 8.366, 5.756]], "Ta": [[3.325, 1.518, 4.165], [0.334, 9.496, 7.739], [9.964, 10.075, 4.548], [5.716, 10.648, 0.425], [5.066, 2.14, 9.664], [1.777, 3.003, 6.366], [8.062, 10.752, 8.878], [9.347, 2.125, 6.703], [7.085, 8.709, 6.578], [2.051, 9.06, 4.35], [6.72, 3.788, 6.859], [0.279, 5.322, 10.725], [3.475, 8.239, 7.713], [2.099, 0.008, 10.636], [0.486, 7.407, 2.081], [9.538, 6.171, 7.545], [3.486, 5.242, 8.774], [10.427, 4.665, 4.205], [5.537, 3.28, 2.073], [7.013, 6.171, 3.528], [3.505, 5.937, 2.242]]}}, "run_times": ["melt and quench on the learned potential PET-MAD-S 1.6 (with VASP's single points, to correct its pressure), 6 runs (96 to 100 atoms): 6,678 to 10,663 s each on 4 vCPUs (AMD EPYC).", "r²SCAN+rVV10 relaxation in VASP, 6 runs (96 to 100 atoms): 572 to 2,584 s each on 16 vCPUs (AMD EPYC, Intel Xeon).", "r²SCAN response to a field in VASP, 4 runs (96 to 100 atoms): 875 to 1,578 s each on 16 vCPUs (Intel Xeon).", "r²SCAN+rVV10 force constants in VASP, 4 runs (96 to 100 atoms): 693 to 1,297 s each on 16 vCPUs (AMD EPYC, Intel Xeon).", "r²SCAN+rVV10 elastic constants in VASP, 6 runs (96 to 100 atoms): 1,045 to 2,367 s each on 16 vCPUs (AMD EPYC, Intel Xeon).", "HSE06 levels in VASP, 4 runs (96 to 100 atoms): 190 to 341 s each on 16 vCPUs (AMD EPYC, Intel Xeon).", "r²SCAN optical spectrum in VASP, 4 runs (96 to 100 atoms): 689 to 941 s each on 16 vCPUs (AMD EPYC, Intel Xeon)."]}